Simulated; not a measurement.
{"formula": "Cu2MgI4", "space_group": "P-42m", "property": "electric field gradients and quadrupole couplings", "method": {"name": "r²SCAN+rVV10", "program": "dft", "known_error": "In our tests on 74 crystals, 83 quadrupole couplings of various elements lay typically 10% from the measured ones, and within 25% four times in five, though small ones can be far off."}, "notes": ["The gradients are for atoms at rest. Vzz is the tensor's principal value of largest size. A coupling is the size of eQVzz/h, for the isotope's tabulated quadrupole moment Q (Stone, IAEA, INDC(NDS)-0833, 2021).", "Spin–orbit coupling is left out, which can move the gradients at and beside I. In our tests it moved some heavy elements' by next to nothing, and Bi's in Bi₂Se₃ by over half.", "The remaining notes are on the crystal's structure and ground state.", "r²SCAN binds monovalent Cu in halides too weakly against divalent Cu and the metal, by 0.3 to 0.5 eV for each Cu atom in our tests against measurement. So it makes the real CuCl, CuBr and CuI unstable, and halides with less Cu too stable.", "r²SCAN+rVV10 puts Cu's and Ag's filled d levels too high, so such a compound's gap is typically 1 to 2 eV too narrow, and can close.", "With spin–orbit coupling a gap in r²SCAN+rVV10 is usually too narrow, so it needn't be nearer the real one than the gap without."], "structure": {"cell": {"a": 6.065, "c": 6.031}, "sites": [["Cu", "2e", 0.5, 0, 0], ["Mg", "1b", 0.5, 0.5, 0.5], ["I", "4n", 0.2364, 0.2364, 0.2457]], "relaxed_in": "r²SCAN+rVV10", "starting_structure": "a calculated one from the Alexandria database"}, "values": {"sites": {"Cu": {"Vzz_1e21_V_per_m2": -0.47, "asymmetry": 0.25, "Vzz_axis": "at right angles to c", "isotope": "63Cu", "quadrupole_coupling_size_MHz": 2.49, "highest_NQR_line_MHz": 1.26}, "Mg": {"Vzz_1e21_V_per_m2": 0.008, "asymmetry": 0.0, "isotope": "25Mg", "quadrupole_coupling_size_MHz": 0.037, "highest_NQR_line_MHz": 0.011}, "I": {"Vzz_1e21_V_per_m2": -22.0, "asymmetry": 0.06, "isotope": "127I", "quadrupole_coupling_size_MHz": 365, "highest_NQR_line_MHz": 110}}}, "ground_state": {"method": "r²SCAN+rVV10", "program": "dft", "energy_above_hull_meV_per_atom": 56, "magnetic_order": "none"}, "notes_on_the_results": {"notes": ["By Löwdin's projections, Cu's d orbitals hold 9.92 electrons, and dxy + dx²−y² − (dxz + dyz)/2 − dz² is −0.01, with z along the axis of Vzz. These counts move charge from anions to cations, so they compare only between sites with like neighbours, and to about 0.03 electron. A positive imbalance makes Vzz more positive, but uneven p orbitals, which aren't counted, often outweigh it."]}, "run_times": {"this_property": ["r²SCAN+rVV10 single point with electric field gradients (7 atoms, 180 k-points): 32 s on 4 vCPUs (Intel Xeon).", "r²SCAN+rVV10 single point (7 atoms, 180 k-points): 38 s on 4 vCPUs (Intel Xeon).", "Together these used 4.7 vCPU-minutes."]}}